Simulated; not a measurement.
{"formula": "C8H16LiNO", "space_group": "P-1", "property": "electric field gradients and quadrupole couplings", "method": {"name": "r²SCAN+rVV10", "program": "dft", "known_error": "In our tests on 74 crystals, 83 quadrupole couplings of various elements lay typically 10% from the measured ones, and within 25% four times in five, though small ones can be far off."}, "notes": ["The gradients are for atoms at rest. Vzz is the tensor's principal value of largest size. A coupling is the size of eQVzz/h, for the isotope's tabulated quadrupole moment Q (Stone, IAEA, INDC(NDS)-0833, 2021). A site's number counts its element's sites in the structure's order.", "Our tests had no ²H, and no ¹⁴N in a molecule. Where water or a CH₃, NH₃ or NH₄ group turns, a measured coupling is an average, and can be far smaller.", "The remaining notes are on the crystal's structure and ground state.", "In a crystal of molecules, the gap in r²SCAN+rVV10 was typically 35 to 45% narrower than by G₀W₀ in our tests."], "caution": "Some of these results are doubtful; see the notes after them.", "structure": {"cell": {"a": 7.174, "b": 7.961, "c": 8.539, "alpha": 107.5, "beta": 100.18, "gamma": 92.12}, "sites": [["Li", "2i", 0.0567, 0.3575, 0.4818], ["C", "2i", 0.1046, 0.3349, 0.8261], ["C", "2i", 0.1729, 0.1142, 0.1866], ["C", "2i", 0.2447, 0.6095, 0.5463], ["C", "2i", 0.2586, 0.1298, 0.6285], ["C", "2i", 0.3002, 0.0912, 0.4538], ["C", "2i", 0.3188, 0.6189, 0.7174], ["C", "2i", 0.3355, 0.7609, 0.8577], ["C", "2i", 0.3739, 0.4444, 0.7396], ["O", "2i", 0.144, 0.1394, 0.3529], ["N", "2i", 0.2077, 0.3111, 0.6893], ["H", "2i", 0.0261, 0.7544, 0.2159], ["H", "2i", 0.0677, 0.4711, 0.8645], ["H", "2i", 0.0512, 0.1618, 0.1224], ["H", "2i", 0.1375, 0.0403, 0.625], ["H", "2i", 0.1909, 0.3096, 0.9355], ["H", "2i", 0.1794, 0.9736, 0.1222], ["H", "2i", 0.2403, 0.7374, 0.5231], ["H", "2i", 0.306, 0.1875, 0.1881], ["H", "2i", 0.312, 0.5169, 0.4548], ["H", "2i", 0.3057, 0.8918, 0.8516], ["H", "2i", 0.3157, 0.9496, 0.4008], ["H", "2i", 0.3814, 0.1031, 0.7123], ["H", "2i", 0.3824, 0.7479, 0.9811], ["H", "2i", 0.4312, 0.1662, 0.4521], ["H", "2i", 0.4443, 0.4616, 0.8694], ["H", "2i", 0.4755, 0.3937, 0.6592]], "relaxed_in": "r²SCAN+rVV10", "starting_structure": "a measured one from the Crystallography Open Database"}, "values": {"sites": {"Li": {"Vzz_1e21_V_per_m2": -0.148, "asymmetry": 0.59, "isotope": "7Li", "quadrupole_coupling_size_MHz": 0.143, "highest_NQR_line_MHz": 0.076}, "C1": {"Vzz_1e21_V_per_m2": 2.39, "asymmetry": 0.2}, "C2": {"Vzz_1e21_V_per_m2": 4.51, "asymmetry": 0.1}, "C3": {"Vzz_1e21_V_per_m2": -2.91, "asymmetry": 0.07}, "C4": {"Vzz_1e21_V_per_m2": 2.1, "asymmetry": 0.42}, "C5": {"Vzz_1e21_V_per_m2": 4.05, "asymmetry": 0.11}, "C6": {"Vzz_1e21_V_per_m2": 3.51, "asymmetry": 0.54}, "C7": {"Vzz_1e21_V_per_m2": -0.48, "asymmetry": 0.95}, "C8": {"Vzz_1e21_V_per_m2": 2.52, "asymmetry": 0.28}, "O": {"Vzz_1e21_V_per_m2": -18.4, "asymmetry": 0.87, "isotope": "17O", "quadrupole_coupling_size_MHz": 11.4, "highest_NQR_line_MHz": 3.08}, "N": {"Vzz_1e21_V_per_m2": -11.2, "asymmetry": 0.04, "Vzz_axis": "at 72° to its shortest bond (to C)", "isotope": "14N", "quadrupole_coupling_size_MHz": 5.52, "highest_NQR_line_MHz": 4.2}, "H1": {"Vzz_1e21_V_per_m2": 2.79, "asymmetry": 0.06, "isotope": "2H", "quadrupole_coupling_size_MHz": 0.193, "highest_NQR_line_MHz": 0.148}, "H2": {"Vzz_1e21_V_per_m2": 2.74, "asymmetry": 0.06, "isotope": "2H", "quadrupole_coupling_size_MHz": 0.189, "highest_NQR_line_MHz": 0.145}, "H3": {"Vzz_1e21_V_per_m2": 2.72, "asymmetry": 0.09, "isotope": "2H", "quadrupole_coupling_size_MHz": 0.188, "highest_NQR_line_MHz": 0.145}, "H4": {"Vzz_1e21_V_per_m2": 2.61, "asymmetry": 0.06, "isotope": "2H", "quadrupole_coupling_size_MHz": 0.181, "highest_NQR_line_MHz": 0.138}, "H5": {"Vzz_1e21_V_per_m2": 2.61, "asymmetry": 0.07, "isotope": "2H", "quadrupole_coupling_size_MHz": 0.18, "highest_NQR_line_MHz": 0.138}, "H6": {"Vzz_1e21_V_per_m2": 2.66, "asymmetry": 0.09, "isotope": "2H", "quadrupole_coupling_size_MHz": 0.184, "highest_NQR_line_MHz": 0.142}, "H7": {"Vzz_1e21_V_per_m2": 2.93, "asymmetry": 0.11, "isotope": "2H", "quadrupole_coupling_size_MHz": 0.203, "highest_NQR_line_MHz": 0.158}, "H8": {"Vzz_1e21_V_per_m2": 2.54, "asymmetry": 0.1, "isotope": "2H", "quadrupole_coupling_size_MHz": 0.175, "highest_NQR_line_MHz": 0.136}, "H9": {"Vzz_1e21_V_per_m2": 2.89, "asymmetry": 0.14, "isotope": "2H", "quadrupole_coupling_size_MHz": 0.2, "highest_NQR_line_MHz": 0.157}, "H10": {"Vzz_1e21_V_per_m2": 3.0, "asymmetry": 0.1, "isotope": "2H", "quadrupole_coupling_size_MHz": 0.207, "highest_NQR_line_MHz": 0.16}, "H11": {"Vzz_1e21_V_per_m2": 2.62, "asymmetry": 0.08, "isotope": "2H", "quadrupole_coupling_size_MHz": 0.181, "highest_NQR_line_MHz": 0.139}, "H12": {"Vzz_1e21_V_per_m2": 2.58, "asymmetry": 0.05, "isotope": "2H", "quadrupole_coupling_size_MHz": 0.178, "highest_NQR_line_MHz": 0.136}, "H13": {"Vzz_1e21_V_per_m2": 3.02, "asymmetry": 0.12, "isotope": "2H", "quadrupole_coupling_size_MHz": 0.209, "highest_NQR_line_MHz": 0.163}, "H14": {"Vzz_1e21_V_per_m2": 2.5, "asymmetry": 0.08, "isotope": "2H", "quadrupole_coupling_size_MHz": 0.173, "highest_NQR_line_MHz": 0.133}, "H15": {"Vzz_1e21_V_per_m2": 2.64, "asymmetry": 0.05, "isotope": "2H", "quadrupole_coupling_size_MHz": 0.183, "highest_NQR_line_MHz": 0.139}, "H16": {"Vzz_1e21_V_per_m2": 2.66, "asymmetry": 0.06, "isotope": "2H", "quadrupole_coupling_size_MHz": 0.184, "highest_NQR_line_MHz": 0.141}}}, "ground_state": {"method": "r²SCAN+rVV10", "program": "dft", "energy_above_hull_meV_per_atom": 214, "magnetic_order": "none"}, "notes_on_the_results": {"notes": ["By Löwdin's projections, N's p orbital along the axis of Vzz holds 1.70 electrons, and the two across it 1.14 each on average. These counts move charge from anions to cations, so they compare only between sites with like neighbours, and to about 0.03 electron. In our tests such counts followed large changes of a gradient, but not always those of about 10%.", "Where the asymmetry is near 1, Vzz's sign and axis say little.", "The remaining notes are on the crystal's structure and ground state.", "Its volume ends 7% smaller than in the measured structure from which it began. The calculation leaves out thermal and zero-point expansion."]}, "run_times": {"this_property": ["r²SCAN+rVV10 single point with electric field gradients (54 atoms, 96 k-points): 15 s on 16 vCPUs (AMD EPYC).", "r²SCAN+rVV10 single point (54 atoms, 96 k-points): 31 s on 16 vCPUs (AMD EPYC).", "Together these used 12 vCPU-minutes."]}}